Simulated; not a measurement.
{"fragment": "Al(CH3)F", "formula": "AlCH3F", "face": "Rh(111)", "about": "Part of a network of reactions for the thermal atomic layer deposition of Rh on itself. The slab was cut from the crystal at rev-vdW-DF2's lattice (a = 3.811 Å), and is 6.6 Å thick, with its lowest 50% of atoms held. In rev-vdW-DF2's tests of this slab with Cl, CO and an adatom, a finer k-mesh than the energies' moved an energy of adsorption by up to 0.01 eV (0.6%), a wider cell (where the site was the same) by 0.04 eV (2.1%), and more held layers by 0.06 eV (3.0%), where the percentages are of those energies' mean size. The clean slab has no moment in rev-vdW-DF2, but r²SCAN+rVV10 has a magnetic state that is 3 meV an atom lower, which isn't used.", "method": "Plane-wave PAW DFT. rev-vdW-DF2 made the structures and vibrations, from starts that learned potentials proposed, and r²SCAN+rVV10, optB88-vdW and RPBE are single points on those structures. optB88-vdW is close kin to rev-vdW-DF2, so their agreement shows little, and RPBE has no dispersion, so it binds large fragments too weakly. A star marks what is adsorbed. Each fragment is alone in its cell on a clean face, where a film that grows is crowded and rough. Energies are electronic, with no zero-point energy unless they say so. The slab is Rh64, with its lowest 32 atoms held, in a cell of 1.01 nm² by 25 Å, with a dipole correction. Its k-mesh is 2×2 shifted for structures and 3×3 shifted for energies, which are extrapolated from a Gaussian smearing of 0.2 eV. Each energy had a search for lower electronic states. rev-vdW-DF2's also tested for a magnet, and the other methods have spin only where it found one. Free molecules and solids were relaxed in rev-vdW-DF2 too, in cells and meshes of their own, and each method has one cutoff for them and the slab. Atoms count as bonded within 1.22 times the sum of their covalent radii plus 0.1 Å, and hollows of different stacking aren't told apart. Wavenumbers are with the slab held still, so by the reduced mass the stretch of a bond to one of its atoms is too low, by up to about half where that atom is much the lighter.", "search": "The learned potential PET-MAD relaxed 112 starts, which were made by docking it at random sites. It then tried 64 changes to the lowest. Another learned potential relaxed 144 more starts. DFT relaxed 5 of the proposed structures.", "known_errors": ["Against 9 binding energies of H, O and small molecules on Ru, Rh and Ir, derived from measurements, the mean absolute error was 0.33 eV (29% of the mean size) in rev-vdW-DF2, 0.49 (43%) in r²SCAN+rVV10, 0.33 (29%) in optB88-vdW and 0.29 (25%) in RPBE. In rev-vdW-DF2, all of them were too strong. RPBE's error is mostly that of NH₃ and two alkanes, which it binds too weakly or not at all. In rev-vdW-DF2, 7 differences between them of over 0.2 eV (0.61 on average) were 25% off, and 100% had the right sign. So rev-vdW-DF2 missed our pass mark (0.2 eV and 25%, with differences under 50% off and 85% right in sign). Trends between faces are barely tested. No measured case had a halogen, a precursor or a large ligand, or was on Mo or a compound.", "In all 26 whole reactions that were checked against tabulated enthalpies (of metal halides, carbonyls and RuO₄), all four methods put the way from the gaseous precursor to the film too far uphill, by a mean 1.6 to 1.9 eV a molecule (47% to 57% of the mean size). Their spread doesn't show this error, and how it's shared among the steps is unknown.", "A random 75 early fragments were searched again, about three times as hard and from another seed. In rev-vdW-DF2 that found a state over 0.1 eV lower (3% of a mean formation energy) in 6 of them, by at most 0.8 eV. The larger ones among them had had about 50 to 65 starts on PET-MAD, where later ones have 112."], "first_starts_that_became_something_else_on_PET-MAD": {"AlF* + CH3*": 13}, "formation_energy_eV": {"reaction": "Al(solid) + CH4(g) + HF(g) → Al(CH3)F* + H2(g)", "rev-vdW-DF2": -2.58, "r²SCAN+rVV10": -2.82, "optB88-vdW": -2.75, "RPBE": -1.73, "range": "1.09 eV, 44% of their mean size (0.24 eV without RPBE)", "signs": "agree"}, "in_rev-vdW-DF2": {"bonded": "Al to 3 Rh; C to 1 Rh", "bonds_to_the_slab_Å": {"Al1–Rh(s)": [2.44, 2.44, 2.49], "C2–Rh(s)": [2.17]}, "own_bonds_Å": {"Al1–C2": 2.32, "C2–H3": 1.1, "C2–H4": 1.1, "C2–H5": 1.1, "Al1–F6": 1.66}, "bader_charge_e": 0.98, "bader_charges_e": {"Al1": 2.14, "C2": -0.39, "H3": 0.05, "H4": 0.03, "H5": 0.03, "F6": -0.87}, "work_function_eV": {"clean": 5.43, "with_it": 5.58}, "d_band_centre_of_the_bonded_atoms_when_clean_eV": -1.77, "largest_move_of_a_slab_atom_Å": 0.23, "wavenumbers_cm-1": "60 71 91 132 157 173 200 266 403 605 713 820 1185 1371 1401 2887 2946 2974", "poses_and_their_eV_above_it_on_the_structures_mesh": [["Al to 3 Rh; C to 1 Rh", 0.0], ["Al to 3 Rh; C to 1 Rh", 0.05], ["Al to 3 Rh; F to 1 Rh", 0.32]], "structure_Å": "Al1 0.00 0.00 1.93; C2 1.98 -1.14 2.34; H3 2.94 -1.68 2.28; H4 1.30 -1.79 2.92; H5 2.20 -0.22 2.92; F6 -0.38 0.22 3.53; Rh(s) -1.22 -0.91 0.02; Rh(s) 1.57 -0.90 0.22; Rh(s) 0.18 1.52 0.02"}, "doubts": ["Some of these results are doubtful; see the notes after them."], "notes_on_the_results": {"doubts": ["In DFT 1 of its 5 starts didn't stay whole, and the lowest of those became AlF* + CH3*, so this minimum may be a high and short-lived one, whose energy is no guide to how strongly the face binds it."]}, "run_times": ["a search for a fragment's poses with the learned potential PET-MAD (70 atoms): 413 s on 16 vCPUs (Intel Xeon).", "relaxations with a learned potential, and not DFT (70 atoms): 11 s on one shared H100.", "rev-vdW-DF2 relaxation of a slab, 6 runs (64 to 70 atoms): 27 to 384 s each on 16 vCPUs (AMD EPYC, Intel Xeon).", "rev-vdW-DF2 single point on a slab, with a search for lower electronic states, 3 runs (64 to 70 atoms): 18 to 918 s each on 16 vCPUs (AMD EPYC, Intel Xeon).", "r²SCAN+rVV10 single point on a slab, with a search for lower electronic states, 2 runs (64 to 70 atoms): 101 to 187 s each on 16 vCPUs (AMD EPYC).", "optB88-vdW single point on a slab, with a search for lower electronic states, 2 runs (64 to 70 atoms): 40 to 55 s each on 16 vCPUs (AMD EPYC).", "RPBE single point on a slab, with a search for lower electronic states, 2 runs (64 to 70 atoms): 29 to 253 s each on 16 vCPUs (AMD EPYC, Intel Xeon).", "rev-vdW-DF2 force constants of an adsorbate by finite differences in the DFT code (70 atoms): 502 s on 16 vCPUs (AMD EPYC)."]}